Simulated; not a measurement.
{"step": "CH3C(O)O* + O* → CH2C(O)O* + OH*", "face": "Ir(100)", "about": "Part of a network of reactions for the thermal atomic layer deposition of Ir on itself. The slab was cut from the crystal at rev-vdW-DF2's lattice (a = 3.859 Å), and is 7.7 Å thick, with its lowest 60% of atoms held. In rev-vdW-DF2 its surface energy is 22% above that of the lowest face that was tried, (111). In rev-vdW-DF2's tests of this slab with Cl, CO and an adatom, a finer k-mesh than the energies' moved an energy of adsorption by up to 0.009 eV (0.5%), a wider cell (where the site was the same) by 0.02 eV (0.9%), and more held layers by 0.06 eV (3.3%), where the percentages are of those energies' mean size. This face is as it was cut. A real clean Ir(100) takes on a denser, nearly hexagonal top layer, which many adsorbates undo, and which wasn't calculated.", "method": "Plane-wave PAW DFT in our DFT code. rev-vdW-DF2 made the structures and vibrations, from starts that learned potentials proposed, and r²SCAN+rVV10, optB88-vdW and RPBE are single points on those structures. optB88-vdW is close kin to rev-vdW-DF2, so their agreement shows little, and RPBE has no dispersion, so it binds large fragments too weakly. A star marks what is adsorbed. Each fragment is alone in its cell on a clean face, where a film that grows is crowded and rough. Energies are electronic, with no zero-point energy unless they say so. The slab is Ir80, with its lowest 48 atoms held, in a cell of 1.19 nm² by 25 Å, with a dipole correction. Its k-mesh is 2×2 shifted for structures and 3×3 shifted for energies, which are extrapolated from a Gaussian smearing of 0.2 eV. Each energy had a search for lower electronic states. rev-vdW-DF2's also tested for a magnet, and the other methods have spin only where it found one. Wavenumbers are with the slab held still, so by the reduced mass the stretch of a bond to one of its atoms is too low, by up to about half where that atom is much the lighter. Reactants and products are each at their lowest found, and apart, from runs that aren't among those timed here. Atoms count as bonded within 1.22 times the sum of their covalent radii plus 0.1 Å, and hollows of different stacking aren't told apart.", "search": "The learned potential PET-MAD began 18 scans and 40 guesses with the bonds half made, and refined the lowest, which it also tried at 24 other places. Another learned potential climbed from 32 copies of the lowest tops. DFT tried 4 of the lowest paths, and a lower one may exist. Moves between sites and conformers are taken to be faster than the step. One calculator jumped between all these structures, which is the likely cause of any warning on its trajectory's energy.", "known_errors": ["Against 15 barriers of small molecules on Ru, Rh, Ir and NiAl, derived from measurements (three are those of functionals that match molecular beams, one of them RPBE), the mean absolute error was 0.41 eV (46% of the mean size) in rev-vdW-DF2, 0.50 (55%) in r²SCAN+rVV10, 0.35 (39%) in optB88-vdW and 0.16 (18%) in RPBE. On average rev-vdW-DF2 put the 7 from the gas 0.56 eV (77%) too low, the 5 splittings on the surface 0.29 eV (31%) too low and the 3 recombinations 0.28 eV (22%) too high. In rev-vdW-DF2, 29 differences between them of over 0.2 eV (0.87 on average) were 58% off, and 86% had the right sign. So rev-vdW-DF2 missed our pass mark (0.2 eV and 25%, with differences under 50% off and 85% right in sign). RPBE met it. Trends between faces are barely tested. No measured case had a halogen, a precursor or a large ligand, or was on Mo or a silicide.", "A random 162 steps were searched again on PET-MAD alone, about three times as hard and from another seed. In rev-vdW-DF2 its top was over 0.1 eV lower (about 14% of a typical barrier) in 24, and that much higher in 11. Only 10 of the lower ones were converged saddles that lead to the products, and those were at most 0.5 eV lower.", "As a test of the program alone, VASP made r²SCAN+rVV10 single points on the same structures for 1099 steps of smaller fragments without spin. Its barriers differed from our DFT code's by a mean 0.004 eV (0.6% of their mean size), and by at most 0.03."], "outcome": "The top is a saddle that was converged on DFT's forces, with a negative curvature along its mode. DFT relaxations from its two sides gave the structures before and after it. Those could stop at 0.05 eV/Å, so either may be a shelf and no true minimum.", "top_above_the_reactants_eV": {"rev-vdW-DF2": 1.21, "r²SCAN+rVV10": 1.23, "optB88-vdW": 1.24, "RPBE": 1.44, "range": "0.23 eV, 18% of their mean size (0.03 eV without RPBE)"}, "reaction_energy_eV": {"rev-vdW-DF2": -0.11, "r²SCAN+rVV10": -0.31, "optB88-vdW": -0.02, "RPBE": 0.35, "range": "0.66 eV, 334% of their mean size (0.29 eV without RPBE)", "signs": "differ, but only by RPBE's"}, "rates": {"about": "By transition-state theory, at kT/h over the highest in free energy of the top and the two sides, with no tunnelling, diffusion or count of equivalent paths. Where two fragments meet, a constant is per site, and is to be multiplied by both coverages. The adsorbate's atoms vibrate harmonically on a rigid slab, with imaginary modes and those under 50 cm⁻¹ raised to that, which understates the entropy of what is loosely bound.", "°C": [200, 300, 400], "forward": {"rev-vdW-DF2_zero_point_change_to_the_top_eV": -0.14, "rev-vdW-DF2_prefactor_over_the_top_at_300_°C_per_s": "2.9e+11", "log10_rate_constant_per_s": {"rev-vdW-DF2": [0.1, 2.0, 3.5], "r²SCAN+rVV10": [-0.2, 1.9, 3.3], "optB88-vdW": [-0.2, 1.8, 3.2], "RPBE": [-2.5, 0.0, 1.7], "range": [2.6, 2.0, 1.8], "range_without_RPBE": [0.3, 0.2, 0.3]}}, "backward": {"rev-vdW-DF2_zero_point_change_to_the_top_eV": -0.13, "rev-vdW-DF2_prefactor_over_the_top_at_300_°C_per_s": "1.3e+13", "log10_rate_constant_per_s": {"rev-vdW-DF2": [0.4, 2.7, 4.2], "r²SCAN+rVV10": [-1.9, 0.7, 2.6], "optB88-vdW": [1.1, 3.2, 4.7], "RPBE": [2.8, 4.7, 5.9], "range": [4.7, 4.0, 3.3], "range_without_RPBE": [3.0, 2.5, 2.1]}}}, "in_rev-vdW-DF2": {"apart": {"CH3C(O)O*": "O to 1 Ir (×2)", "O*": "O to 2 Ir", "CH2C(O)O*": "C to 1 Ir; O to 1 Ir; O to 2 Ir", "OH*": "O to 2 Ir"}, "along_the_path": {"before": {"eV_against_the_top_on_the_structures_mesh": -1.33, "parting_C1–H2_Å": 1.1, "forming_H2–O8_Å": 3.02, "bonded": "O to 1 Ir (×2); O to 2 Ir"}, "top": {"eV_against_the_top_on_the_structures_mesh": 0.0, "parting_C1–H2_Å": 1.57, "forming_H2–O8_Å": 1.11, "bonded": "O to 1 Ir (×2); O to 2 Ir"}, "after": {"eV_against_the_top_on_the_structures_mesh": -0.02, "parting_C1–H2_Å": 1.89, "forming_H2–O8_Å": 1.02, "bonded": "O to 1 Ir (×2); O to 2 Ir"}}, "at_the_top": {"bonds_to_the_slab_Å": {"O6–Ir(s)": [2.02], "O7–Ir(s)": [2.02], "O8–Ir(s)": [2.04, 2.04]}, "own_bonds_Å": {"C1–H3": 1.09, "C1–H4": 1.09, "C1–C5": 1.4, "C5–O6": 1.31, "C5–O7": 1.32, "H2–O8": 1.11}, "bader_charge_e": -1.21, "bader_charges_e": {"C1": -0.12, "H2": 0.49, "H3": 0.06, "H4": 0.06, "C5": 1.29, "O6": -1.03, "O7": -1.03, "O8": -0.93}, "work_function_eV": {"clean": 5.81, "with_it": 5.52}, "d_band_centre_of_the_bonded_atoms_when_clean_eV": -2.02, "largest_move_of_a_slab_atom_Å": 0.11, "wavenumbers_cm-1": "451i 92 118 149 187 298 353 375 459 546 579 595 637 707 966 972 1073 1133 1189 1231 1370 1498 3060 3162", "structure_Å": "C1 0.00 0.00 3.59; H2 -1.03 0.00 2.41; H3 -0.21 -0.94 4.10; H4 -0.21 0.94 4.10; C5 0.97 0.00 2.58; O6 1.38 1.14 2.08; O7 1.38 -1.14 2.08; O8 -1.69 0.00 1.51; Ir(s) 1.31 1.41 0.08; Ir(s) 1.31 -1.41 0.08; Ir(s) -1.48 -1.44 0.08; Ir(s) -1.48 1.44 0.08"}}, "notes_on_the_results": {"doubts": ["The minimum just before the top, with the reactants side by side, lies 0.13 eV below them apart, so the barrier from there is that much higher."]}, "run_times": ["a search for a fragment's poses with the learned potential PET-MAD (87 atoms): 739 s on 16 vCPUs (Intel Xeon).", "a search for a step's saddles with the learned potential PET-MAD (88 atoms): 1,590 s on 16 vCPUs (Intel Xeon).", "rev-vdW-DF2 search for a saddle and its ends in our DFT code, with the learned potential PET-MAD choosing the steps, 2 runs (88 atoms): 1,405 to 4,824 s each on 16 vCPUs (AMD EPYC, Intel Xeon).", "rev-vdW-DF2 relaxation of a slab in our DFT code (80 atoms): 58 s on 16 vCPUs (Intel Xeon).", "rev-vdW-DF2 single point on a slab in our DFT code, with a search for lower electronic states, 3 runs (80 to 88 atoms): 29 to 641 s each on 16 vCPUs (AMD EPYC).", "r²SCAN+rVV10 single point on a slab in our DFT code, with a search for lower electronic states, 2 runs (80 to 88 atoms): 193 to 855 s each on 16 vCPUs (AMD EPYC, Intel Xeon).", "optB88-vdW single point on a slab in our DFT code, with a search for lower electronic states, 2 runs (80 to 88 atoms): 49 to 131 s each on 16 vCPUs (AMD EPYC).", "RPBE single point on a slab in our DFT code, with a search for lower electronic states, 2 runs (80 to 88 atoms): 56 to 140 s each on 16 vCPUs (AMD EPYC, Intel Xeon).", "searches for saddles and their ends with a learned potential, and not DFT (88 atoms): 20 s on one shared H100.", "rev-vdW-DF2 force constants of an adsorbate by finite differences in our DFT code, 2 runs (88 atoms): 473 to 1,451 s each on 16 vCPUs (AMD EPYC, Intel Xeon)."]}